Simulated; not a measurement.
{"formula": "InSiTe3", "space_group": "C2/m", "property": "point defect", "of": {"defect": "interstitial H"}, "method": {"name": "r²SCAN+rVV10 supercell at one k-point, searched from several starting structures in PBEsol, corrected for its size, and set against HSE06's band edges", "program": "VASP 6.6.1, with our DFT code for the band edges and the permittivity, and pydefect 0.10.1 for the correction", "known_error": "Hydrogen's levels were 0.07 eV from measured ones on average in eight semiconductors; formation energies were 0.5 eV off for Schottky and Frenkel pairs, nearly all in halides, and a like calculation of neutral oxygen vacancies was 0.8 eV off."}, "notes": ["Charges from +1 to −1 were calculated, in a supercell of 50 atoms whose images lie 11.9 Å apart. There, at one mean-value k-point, away from Γ, VASP relaxed 14 defect structures with PBEsol, and then, with r²SCAN+rVV10, the best at each charge that the defect held. A relaxation stops, often at its first step in the second functional, once it is predicted to gain under 4 meV more in the first or 8 meV in the second, and that gain is counted. One that runs out of steps may have up to 50 meV left. The size correction (after Kumagai and Oba) uses a static permittivity of 8 to 20 by axis.", "H₂ is taken as no richer than at 1000 K and 1 bar, and all else is at 0 K.", "The remaining notes are on the crystal's structure and ground state.", "Without spin–orbit coupling, a narrow gap in r²SCAN+rVV10 of a compound of Sb, Te, Hg or Tl can be too wide as well as too narrow.", "With spin–orbit coupling a gap in r²SCAN+rVV10 is usually too narrow, so it needn't be nearer the real one than the gap without."], "caution": "Some of these results are doubtful; see the notes after them.", "values": {"host_band_gap_eV": 1.1, "stable_charges": [1, -1], "further_charges_may_be_stable": true, "transition_levels": [{"charges": "+1/-1", "above_valence_band_eV": 0.98, "below_conduction_band_eV": 0.11}], "formation_energy_with_fermi_level_at_valence_band_top_eV": {"+1": 0.85, "-1": 2.82}, "formation_energy_with_fermi_level_in_mid_gap_eV": 1.4, "growth_for_these_energies": {"favours_the_defect": "most", "chemical_potentials_from_elements_at_0_K_eV": {"H": -0.71}, "in_equilibrium_with": ["H₂ gas at 1000 K and 1 bar"]}}, "structure": {"cell": {"a": 7.067, "b": 12.245, "c": 7.675, "beta": 107.58}, "sites": [["In", "4g", 0, 0.1669, 0], ["Si", "4i", 0.4477, 0, 0.8418], ["Te", "4i", 0.2461, 0, 0.2591], ["Te", "8j", 0.2449, 0.1696, 0.7413]], "relaxed_in": "r²SCAN+rVV10", "starting_structure": "a calculated one from the Alexandria database"}, "ground_state": {"method": "r²SCAN+rVV10", "program": "our DFT code", "energy_above_hull_meV_per_atom": 0, "magnetic_order": "none"}, "notes_on_the_results": {"notes": ["Aligned by the mean electrostatic potential, HSE06's valence-band top lies 0.20 eV below r²SCAN+rVV10's, and its conduction-band bottom 0.13 eV above r²SCAN+rVV10's, whose gap is 0.76 eV with the supercell's settings. These values leave out spin–orbit coupling, which narrows the ground state's gap by 0.14 eV. Unless it is said below, a deep level stays put while those edges move, so its depth changes by that edge's shift.", "The level (+1/−1) takes more than one electron at once, but there the charge 0 lies 0.08 eV higher by a hydrogen-like estimate, so near that a negative U isn't shown.", "At a charge of +1, it has 1 Te at 1.71 Å. At a charge of −1, it has 1 Si at 1.48 Å.", "The level (+1/−1) lies so near the conduction-band bottom that the charge −1 may not be stable. Only its likeliest places were calculated, so a lower one may have been missed. Only the nearest neighbours are listed, so longer bonds may be left out."]}, "run_times": {"this_property": ["Our DFT code, r²SCAN single point, 2 runs (10 atoms): 6 s (30 k-points) and 16 s (135 k-points) on 4 vCPUs (AMD EPYC).", "Our DFT code, r²SCAN single point with band energies (10 atoms, 80 k-points, bands at 131 k-points): 10 s on 16 vCPUs (AMD EPYC).", "Our DFT code, r²SCAN single point with band energies, 2 runs (10 atoms, 80 k-points): 12 s (bands at 35 k-points) and 12 s (bands at 30 k-points) on 4 vCPUs (AMD EPYC).", "Our DFT code, HSE06 single point with band energies (10 atoms, 48 k-points, bands at 5 k-points): 2.3 min on 16 vCPUs (AMD EPYC).", "Our DFT code, r²SCAN single point with band energies (10 atoms, 4×4×4 k-mesh, bands at 4 k-points): 12 s on 4 vCPUs (AMD EPYC).", "Our DFT code, r²SCAN DFPT Γ-point phonons, permittivity and Born charges with their ground state (10 atoms, 80 k-points, 7×7×7 k-mesh for the density and further k-points of its own for the field's response): 2.3 min on 16 vCPUs (AMD EPYC).", "pydefect, finite-size charge corrections, 14 runs: 2 to 3 s each on 4 vCPUs (AMD EPYC), summing to 29 s.", "Its runs, timed or not, include those on the perfect crystal, and any on an element, but not those behind its hull of competing phases."]}}